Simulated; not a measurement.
{"formula": "Mg3RhPd2", "space_group": "P4/mmm", "property": "orbital make-up of the electronic states", "method": {"name": "r²SCAN, with Löwdin's projections of the states", "program": "our DFT code", "known_error": "In our tests on 61 crystals, our DFT code and VASP agreed within 0.05 eV on a centre and 1 point on a share nine times in ten, but another choice of orbitals often changes a share by 10 to 60% of itself, and typically moves a centre by 0.1 eV, or by 0.3 for an early metal's d and 0.7 for a metal's p."}, "notes": ["Our DFT code projects the states on free atoms' orbitals, made orthogonal by Löwdin's method, and our own script averages over energy, so counts and shares are approximate.", "A shell's centre is the mean energy of the middle 80% of its filled states, over all its element's atoms, and its marks are the means around their 10% and 90% points. Its count includes its share of the bonds, so a formally empty shell has one too.", "Energies are from the Fermi level, and states are counted down to −12 eV. A shell may have gaps between its marks, so its centre is a mean and needn't be a level. Weight in a distant band can pull a mark far out, and the centre too.", "Densities of states are of both spins, and are converged to about 5%, except beside narrow peaks and in dips. Those at the Fermi level are averaged over about 0.1 eV, so beside a steep edge they take in its tail."], "caution": "Some of these results are doubtful; see the notes after them.", "values": {"filled_shells": {"Rh 4d": {"electrons_per_atom": 8.9, "centre_eV": -1.86, "lower_mark_eV": -3.5, "upper_mark_eV": -0.8}, "Pd 4d": {"electrons_per_atom": 9.7, "centre_eV": -3.19, "lower_mark_eV": -4.4, "upper_mark_eV": -2.0}}, "states_at_the_fermi_level_per_eV_per_atom": 0.27, "mean_states_per_eV_per_atom_in_ranges_from_the_fermi_level": {"−1.5 to 0 eV": 0.67, "−0.3 to 0 eV": 0.27, "0 to 0.3 eV": 0.24, "0 to 1.5 eV": 0.3}, "shares_at_the_fermi_level_percent": {"Rh 4d": 18, "Pd 4d": 17, "the rest": 66}, "states_at_the_fermi_level_per_eV_per_atom_of_its_element": {"Rh 4d": 0.28, "Pd 4d": 0.13}}, "structure": {"cell": {"a": 3.145, "c": 9.285}, "sites": [["Mg", "1a", 0, 0, 0], ["Mg", "2g", 0, 0, 0.3412], ["Rh", "1d", 0.5, 0.5, 0.5], ["Pd", "2h", 0.5, 0.5, 0.1678]], "relaxed_in": "r²SCAN", "starting_structure": "a calculated one from the Alexandria database"}, "ground_state": {"method": "r²SCAN", "program": "our DFT code", "energy_above_hull_meV_per_atom": 9, "magnetic_order": "none"}, "notes_on_the_results": {"notes": ["Within 1.5 eV of the Fermi level the density of states, per eV and atom and averaged over about 0.1 eV, is highest (1.18) at −1.00 eV. Within 1.5 eV of the Fermi level it is lowest (0.24) at +0.15 eV.", "The rest of the states lies in shells that aren't named, such as most elements' outer s, or in no orbital, as between the atoms. At the Fermi level it is so large that the named shells are a poor description. Most metals' empty p shells aren't projected on, so their neighbours' counts and shares take in part of that weight.", "The remaining notes are on the crystal's structure and ground state.", "The crystal lies 9 meV per atom above another structure of this formula, one built by analogy with a form of Mg₃RhCd₂, in space group Cmmm."]}, "run_times": {"this_property": ["Our DFT code, r²SCAN single point with density of states (6 atoms, 484 k-points, 3,087-point k-mesh for the density of states): 25 s on 4 vCPUs (AMD EPYC)."]}}